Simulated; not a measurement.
{"formula": "Sr4Cu2O7", "space_group": "P2_1/c", "property": "point defect", "of": {"defect": "interstitial O"}, "method": {"name": "r²SCAN supercell at one k-point, searched from several starting structures in PBEsol, corrected for its size, and set against HSE06's band edges", "program": "VASP 6.6.1, with our DFT code for the band edges and the permittivity, and pydefect 0.10.1 for the correction"}, "notes": ["Charges from +2 to −2 were calculated, in a supercell of 104 atoms whose images lie 10.9 Å apart. There, at one mean-value k-point, away from Γ, VASP relaxed 16 defect structures with PBEsol, and then, with r²SCAN, the best at each charge that the defect held. A relaxation stops, often at its first step in the second functional, once it is predicted to gain under 4 meV more in the first or 8 meV in the second, and that gain is counted. One that runs out of steps may have up to 50 meV left. The size correction (after Kumagai and Oba) uses a static permittivity of 11.6 to 16.5 by axis.", "The remaining notes are on the crystal's structure and ground state.", "In our tests on oxides and fluorides of Cu or Ag that is beyond divalent, the gap in r²SCAN was typically 45 to 65% narrower than HSE06's, which may itself be too wide."], "caution": "Some of these results are doubtful; see the notes after them.", "structure": {"cell": {"a": 6.711, "b": 5.449, "c": 10.74, "beta": 113.7}, "sites": [["Sr", "4e", 0.2876, 0.2247, 0.2051], ["Sr", "4e", 0.2876, 0.7339, 0.4397], ["Cu", "4e", 0.0006, 0.2437, 0.3831], ["O", "2a", 0, 0, 0], ["O", "4e", 0.0007, 0.5066, 0.7749], ["O", "4e", 0.3081, 0.7277, 0.1892], ["O", "4e", 0.3092, 0.2361, 0.4646]], "relaxed_in": "r²SCAN", "starting_structure": "a calculated one from the Materials Project"}, "values": {"host_band_gap_eV": 2.17, "stable_charges": [0], "transition_levels": [], "formation_energy_with_fermi_level_at_valence_band_top_eV": {"+1": 1.6, "0": 1.52, "-1": 4.53}, "formation_energy_with_fermi_level_in_mid_gap_eV": 1.52, "growth_for_these_energies": {"chemical_potentials_from_elements_at_0_K_eV": {"O": -0.77}, "in_equilibrium_with": ["solid Sr₂CuO₃ from the Materials Project"]}}, "ground_state": {"method": "r²SCAN", "program": "our DFT code", "energy_above_hull_meV_per_atom": 0, "magnetic_order": "none"}, "notes_on_the_results": {"notes": ["Aligned by the mean electrostatic potential, HSE06's valence-band top lies 0.77 eV below r²SCAN's, and its conduction-band bottom 0.35 eV above r²SCAN's, whose gap is 1.05 eV with the supercell's settings. Unless it is said below, a deep level stays put while those edges move, so its depth changes by that edge's shift.", "The defect is neutral at every Fermi level, with no level in the gap. No positive state was found to be stable in the gap (though the crossing (+1/0) lies only 0.08 eV inside the valence band).", "At a charge of 0, it has 1 O at 1.47 Å.", "By these energies the crystal can't form from O₂ at 1000 K and 1 bar (−1.10 eV for O), so the growth that needs the least of that gas is taken, whether or not it is the best. From its element at 0 K, whatever else that would form, it costs 0.77 eV less.", "With the Fermi level at the valence-band top, the formation energy is 7.04 eV at a charge of −2. By these runs that charge is never stable, and in a larger cell the defect may not keep it.", "At a charge of +1, where it isn't stable, the last carriers may be the band's own, which only so small a cell holds near the defect. Only its likeliest places were calculated, so a lower one may have been missed. Only the nearest neighbours are listed, so longer bonds may be left out."], "on_the_method": {"known_error": "This sort of defect wasn't checked systematically, but donors' levels deeper than 0.1 eV were 0.4 eV from measured ones on average, and anion vacancies' 0.6 eV; formation energies were 0.5 eV off for Schottky and Frenkel pairs, nearly all in halides, and a like calculation of neutral oxygen vacancies was 0.8 eV off."}}, "run_times": {"this_property": ["Our DFT code, r²SCAN single point (26 atoms, 36 k-points): 17 s on 4 vCPUs (AMD EPYC).", "Our DFT code, HSE06 single point with band energies (26 atoms, 50 k-points, bands at 5 k-points): 6.5 min on 16 vCPUs (AMD EPYC).", "Our DFT code, r²SCAN single point with band energies (26 atoms, 64 k-points, bands at 4 k-points): 11 s on 16 vCPUs (Intel Xeon).", "Our DFT code, r²SCAN DFPT Γ-point phonons, permittivity and Born charges with their ground state (26 atoms, 72 k-points, further k-points of its own for the field's response): 2.9 min on 16 vCPUs (AMD EPYC).", "pydefect, finite-size charge corrections, 15 runs: 2 to 3 s each on 4 vCPUs (AMD EPYC), summing to 38 s.", "Its runs, timed or not, include those on the perfect crystal, and any on an element, but not those behind its hull of competing phases."]}}